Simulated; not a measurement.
{"material": "amorphous InGaZnO₄", "defect": "interstitial Ni", "method": "These results are calculated by density functional theory, in the hybrid HSE06 unless a key names another functional. The film is modelled by 6 periodic cells, with no surface, which were chosen from 8 for a low energy and a wide gap. First the learned potential PET-MAD-S 1.6 quenched them from the melt at about 60 K/ps, with springs to keep hot anions from pairing. r²SCAN then aged each by keeping whichever of over 100 local disturbances lowered it, and r²SCAN+rVV10 relaxed it to zero stress. Plain r²SCAN then relaxed its atoms once more. Each site is a random hollow of a cell. The film only relaxes about the defect, and isn't melted or annealed with it, so an impurity that was there during growth may be bonded otherwise. The search can move the defect by a bond or more, and to another place at each charge. Our plane-wave PAW DFT code relaxed each charge at fixed volume and spin, first in r²SCAN (500 eV) from distorted starts and from the neighbouring charges' structures, and then in HSE06 (450 eV) from the best of those, at the k-point (¼, ¼, ¼), with Γ too for the band edges. Spin–orbit coupling and zero-point motion are left out. Charged cells have Kumagai and Oba's correction, and vertical levels that of Gake et al., both in our own code, with the film's dielectric constants from perturbation theory in r²SCAN, at Γ in one to three of its cells.", "known_error": "In our tests, mostly on vacancies, H and main-group guests in oxides and nitrides, a site's thermodynamic level in HSE06 moved by 0.05 eV in VASP at the same structures (root mean square), by 0.2 in a cell four times as large, and by 0.2 with 60% more starts, which moved a mean of six sites by 0.1. Most hardly moved, and a few by 1 eV or more. Those starts moved HSE06's vertical levels by 0.4 eV, and formation energies in both HSE06 and r²SCAN by 0.2, apart from two sites in Si₃N₄. Where we compared them, HSE06's gaps of such cells lay from about 1.5 eV under measured ones (SiO₂ and AlN) to about 1 over (Nb₂O₅), so whether a level near an edge is in a real film's gap isn't settled.", "check_against_measurements": "In HSE06, eleven vertical levels in amorphous oxides were 0.9 eV from measured absorption, photoemission and detrapping energies (root mean square), which misses our bar of 0.6, though an absorption also has the attraction that these leave out. The error in a change was 1.2 eV, against 2.1 for predicting none. HSE06's thermodynamic levels in two silicate glasses failed against redox potentials in melts: under 80% of pairs were in order, and changes were worse than predicting none. A melt compensates each charge and these cells don't, and the errors follow the defect's charge, by about 1 eV for each unit.", "definitions": "A level is the Fermi level at which two relaxed charges are equal in energy, whatever barrier lies between them. A vertical level keeps the atoms of its first charge, and has no attraction between electron and hole. Each method's edges are its own highest filled and lowest empty levels of the same cell with nothing added. They can be tail states, and they and the film's own traps can lie on the miscoordinated atoms that a fast quench leaves. U is the level at which a charge gains an electron less that at which it loses one. It is given only at sites where every carrier is on or beside the defect, and the spin on the Ni changes in both steps with no bond between anions made or broken, so its mean needn't be the difference of the mean levels. A carrier counts as spread if under about half of it lies in a sphere of 15 atoms' volume. So small a cell can't hold a shallow, hydrogen-like state. A state with no unpaired electron is spin-restricted. Each method has its own state of each charge, which is the lowest that it found, except that one with a spread carrier has to be 0.7 eV lower to count, and one with a carrier trapped elsewhere 0.5 eV. Charges that weren't tried can be lower, as the film itself can trap further carriers. A bond is any contact within 0.45 Å of the covalent radii's sum that no third atom bridges at over 80°. Formation energies have the Fermi level at the method's own valence edge, and exchange atoms with fcc Ni. They leave out what the glass itself gained, where undoing the defect shows a gain. If the Ni held all the change, its formal valence would be the charge.", "charges_tried": ["+3", "+2", "+1", "0"], "charges_left_out_as_too_large_for_the_cell": ["+4"], "sites": 6, "levels": [{"charges": "+3/+2", "above_valence_edge_in_hse06_ev": {"mean": 0.65, "standard_deviation": 0.28, "sites": 6}, "below_conduction_edge_in_hse06_ev": {"mean": 2.04, "standard_deviation": 0.34, "sites": 6}, "above_valence_edge_by_site_in_hse06_ev": [0.2, 0.57, 0.59, 0.66, 0.97, 0.93], "above_valence_edge_in_r2scan_ev": {"mean": 0.28, "standard_deviation": 0.25, "sites": 6}}, {"charges": "+2/+1", "above_valence_edge_in_hse06_ev": {"mean": 2.7, "standard_deviation": 0.32, "sites": 5}, "below_conduction_edge_in_hse06_ev": {"mean": 0.0, "standard_deviation": 0.37, "sites": 5}, "above_valence_edge_by_site_in_hse06_ev": [2.89, null, 2.73, 2.88, 2.87, 2.14], "above_valence_edge_in_r2scan_ev": {"mean": 1.66, "standard_deviation": 0.27, "sites": 5}, "notes_on_hse06": ["At 4 of the 6 sites it lies above the conduction edge, so charge +1 is at best metastable.", "At 1 of the 6 sites there is no value, as a carrier is spread over the cell at charge +1."]}, {"charges": "+1/0", "above_valence_edge_in_hse06_ev": {"mean": 3.2, "standard_deviation": 0.38, "sites": 3}, "below_conduction_edge_in_hse06_ev": {"mean": -0.45, "standard_deviation": 0.38, "sites": 3}, "above_valence_edge_by_site_in_hse06_ev": [null, null, 3.08, 2.9, null, 3.63], "above_valence_edge_in_r2scan_ev": {"mean": 2.21, "standard_deviation": 0.36, "sites": 5}, "notes_on_hse06": ["At 3 of the 6 sites it lies above the conduction edge, so charge 0 is at best metastable.", "At 2 of the 6 sites there is no value, as a carrier is spread over the cell at charge 0.", "At 1 of the 6 sites there is no value, as a carrier is spread over the cell at charge +1 and 0."]}], "vertical_levels": [{"from_charge": "+3", "to_charge": "+2", "above_valence_edge_in_hse06_ev": {"mean": 1.97, "standard_deviation": 0.27, "sites": 6}, "below_conduction_edge_in_hse06_ev": {"mean": 0.72, "standard_deviation": 0.32, "sites": 6}, "above_valence_edge_by_site_in_hse06_ev": [1.55, 1.81, 1.9, 2.03, 2.24, 2.26]}, {"from_charge": "+2", "to_charge": "+3", "above_valence_edge_in_hse06_ev": {"mean": -0.57, "standard_deviation": 0.08, "sites": 4}, "below_conduction_edge_in_hse06_ev": {"mean": 3.22, "standard_deviation": 0.19, "sites": 4}, "above_valence_edge_by_site_in_hse06_ev": [null, -0.54, -0.63, -0.62, -0.47, null], "notes_on_hse06": ["At 2 of the 6 sites there is no value, as a carrier lay away from the defect, the orbital nearest the gap wasn't the defect's, the changed state wasn't found on it, or a calculation failed. The mean leaves such sites out.", "At 4 of the 6 sites it lies within the valence band."]}, {"from_charge": "+1", "to_charge": "+2", "above_valence_edge_in_hse06_ev": {"mean": 1.2, "standard_deviation": 0.3, "sites": 5}, "below_conduction_edge_in_hse06_ev": {"mean": 1.51, "standard_deviation": 0.31, "sites": 5}, "above_valence_edge_by_site_in_hse06_ev": [1.62, null, 1.4, 0.97, 1.07, 0.93], "notes_on_hse06": ["At 1 of the 6 sites there is no value, as a carrier lay away from the defect, the orbital nearest the gap wasn't the defect's, the changed state wasn't found on it, or a calculation failed. The mean leaves such sites out."]}, {"from_charge": "0", "to_charge": "+1", "above_valence_edge_in_hse06_ev": {"mean": 1.85, "standard_deviation": 0.48, "sites": 3}, "below_conduction_edge_in_hse06_ev": {"mean": 0.9, "standard_deviation": 0.45, "sites": 3}, "above_valence_edge_by_site_in_hse06_ev": [null, null, 1.42, 1.77, null, 2.37], "notes_on_hse06": ["At 3 of the 6 sites there is no value, as a carrier lay away from the defect, the orbital nearest the gap wasn't the defect's, the changed state wasn't found on it, or a calculation failed. The mean leaves such sites out."]}], "u_by_charge_in_hse06_ev": {"+2": {"mean": 2.03, "standard_deviation": 0.54, "sites": 5}, "+1": {"mean": 0.62, "standard_deviation": 0.77, "sites": 3}}, "states_in_hse06": [{"charge": "+3", "sites_by_where_its_carriers_lie": {"on or beside the defect": 6}, "sites_where_it_is_the_lowest_of_the_charges_tried_somewhere_in_the_gap": 6, "sites_by_unpaired_electrons": {"1": 6}, "sites_by_element_with_most_spin": {"Ni": 6}, "spin_on_the_added_Ni_where_the_state_has_unpaired_electrons": {"mean": 0.98, "standard_deviation": 0.02, "sites": 6}, "bonds_of_the_added_Ni": {"O": {"mean_number": 4.8, "mean_length_angstrom": 1.91}}, "formation_energy_in_r2scan_ev": {"mean": -2.67, "standard_deviation": 0.36, "sites": 6}}, {"charge": "+2", "sites_by_where_its_carriers_lie": {"on or beside the defect": 6}, "sites_where_it_is_the_lowest_of_the_charges_tried_somewhere_in_the_gap": 6, "sites_by_unpaired_electrons": {"2": 6}, "sites_by_element_with_most_spin": {"Ni": 6}, "spin_on_the_added_Ni_where_the_state_has_unpaired_electrons": {"mean": 1.74, "standard_deviation": 0.02, "sites": 6}, "bonds_of_the_added_Ni": {"O": {"mean_number": 4.8, "mean_length_angstrom": 2.04}}, "formation_energy_in_r2scan_ev": {"mean": -2.39, "standard_deviation": 0.36, "sites": 6}}, {"charge": "+1", "sites_by_where_its_carriers_lie": {"on or beside the defect": 5, "some spread over the cell": 1}, "sites_where_it_is_the_lowest_of_the_charges_tried_somewhere_in_the_gap": 1, "sites_by_unpaired_electrons": {"1": 5}, "sites_by_element_with_most_spin": {"Ni": 5}, "spin_on_the_added_Ni_where_the_state_has_unpaired_electrons": {"mean": 1.03, "standard_deviation": 0.07, "sites": 5}, "bonds_of_the_added_Ni": {"O": {"mean_number": 3.4, "mean_length_angstrom": 2.03}, "Zn": {"mean_number": 0.6, "mean_length_angstrom": 2.53}}, "formation_energy_in_r2scan_ev": {"mean": -0.66, "standard_deviation": 0.27, "sites": 5}}, {"charge": "0", "sites_by_where_its_carriers_lie": {"some spread over the cell": 3, "on or beside the defect": 3}, "sites_where_it_is_the_lowest_of_the_charges_tried_somewhere_in_the_gap": 0, "sites_by_unpaired_electrons": {"0": 3}, "bonds_of_the_added_Ni": {"O": {"mean_number": 2.7, "mean_length_angstrom": 1.91}, "Zn": {"mean_number": 1.3, "mean_length_angstrom": 2.48}, "In": {"mean_number": 0.7, "mean_length_angstrom": 2.46}}, "formation_energy_in_r2scan_ev": {"mean": 1.55, "standard_deviation": 0.4, "sites": 5}}], "film": {"cells": 6, "atoms_in_a_cell": {"Ga": 15, "In": 15, "O": 60, "Zn": 15}, "atoms_of_all_its_cells_by_number_of_bonds_in_r2scan": {"Ga": {"4": 48, "5": 37, "6": 5}, "In": {"5": 43, "6": 47}, "O": {"2": 1, "3": 147, "4": 210, "5": 2}, "Zn": {"3": 1, "4": 60, "5": 28, "6": 1}}, "density_in_r2scan_rvv10_g_per_cm3": 6.09, "static_dielectric_constant_in_r2scan": 12.78, "electronic_dielectric_constant_in_r2scan": 4.14, "gap_in_hse06_ev": 2.69, "gap_in_r2scan_ev": 1.5, "cells_found_to_trap_one_hole_stably_with_nothing_added_in_hse06": "6 of 6", "level_of_that_hole_above_valence_edge_in_hse06_ev": {"mean": 0.62, "standard_deviation": 0.11, "sites": 6}, "cells_found_to_trap_one_electron_stably_with_nothing_added_in_hse06": "0 of 6"}, "run_times": ["a batch of r²SCAN relaxations in our DFT code, 139 runs (105 to 106 atoms): 16 to 1,140 s each on 16 vCPUs (AMD EPYC, Intel Xeon).", "a batch of r²SCAN single points in our DFT code, 6 runs (105 atoms): 10 to 14 s each on 16 vCPUs (AMD EPYC).", "a batch of HSE06 relaxations in our DFT code, 41 runs (105 to 106 atoms): 69 to 2,148 s each on 16 vCPUs (AMD EPYC, Intel Xeon).", "a batch of HSE06 single points in our DFT code, 12 runs (105 to 106 atoms): 35 to 1,365 s each on 16 vCPUs (AMD EPYC)."]}